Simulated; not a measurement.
{"series": "HCO* → CH* + O* on Mo₃Si(110)", "what_changes": "the layer that covers the face", "about": "These values are gathered from the members' own records, and the series may have further members that aren't given here. A pair of members is compared in the methods that have both. The methods disagree on it if two put it in opposite orders, each by more than any stated margin, and it's otherwise too close to tell if one is within that margin. Signs are counted likewise. A percentage is null where the mean size is within the margin. Agreement between methods doesn't show that they're right.", "quantities": [{"quantity": "the top above the reactants, in eV", "methods_and_checks": ["Plane-wave PAW DFT. rev-vdW-DF2 made the structures and vibrations, from starts that learned potentials proposed, and r²SCAN+rVV10, optB88-vdW and RPBE are single points on those structures. optB88-vdW is close kin to rev-vdW-DF2, so their agreement shows little. RPBE has no dispersion, so it binds large fragments too weakly, to the slab and to each other. A star marks what is adsorbed. Energies are electronic, with no zero-point energy unless they say so. PET-MAD ran with D3 dispersion. A covered cell keeps its whole layer, and no barrier to getting through that is counted. Against 15 barriers of small molecules on Ru, Rh, Ir and NiAl, derived from measurements (three are those of functionals that match molecular beams, one of them RPBE), the mean absolute error was 0.41 eV (46% of the mean size) in rev-vdW-DF2, 0.50 (55%) in r²SCAN+rVV10, 0.35 (39%) in optB88-vdW and 0.16 (18%) in RPBE. On average rev-vdW-DF2 put the 7 from the gas 0.56 eV (77%) too low, the 5 splittings on the surface 0.29 eV (31%) too low and the 3 recombinations 0.28 eV (22%) too high. In rev-vdW-DF2, 29 differences between them of over 0.2 eV (0.87 on average) were 58% off, and 86% had the right sign. So rev-vdW-DF2 missed our pass mark (0.2 eV and 25%, with differences under 50% off and 85% right in sign). RPBE met it. Trends between faces are barely tested. No measured case had a halogen, a precursor or a large ligand, or was on Mo or a silicide. That check is of clean faces. Among spectators only two values were checked, water's binding among O on Ru and CO's barrier to burning among O on Rh (with 0.44 of a layer, against the measured 0.5), and the mean absolute error was 0.18 eV (20% of the mean size) in rev-vdW-DF2, 0.33 (37%) in r²SCAN+rVV10, 0.18 (21%) in optB88-vdW and 0.27 (30%) in RPBE. These are too few for a pass."], "members": [{"member": "none", "rev-vdW-DF2": 0.38, "r²SCAN+rVV10": 0.34, "optB88-vdW": 0.4, "RPBE": 0.44}, {"member": "C*, 15 in the cell, or 11.1 a nm²", "note": "Its own record lists doubts. ", "rev-vdW-DF2": 0.98, "r²SCAN+rVV10": 1.05, "optB88-vdW": 0.92, "RPBE": 0.95}, {"member": "Si*, 24 in the cell, or 17.7 a nm²", "note": "Its own record lists doubts.", "rev-vdW-DF2": 0.37, "r²SCAN+rVV10": 0.47, "optB88-vdW": 0.38, "RPBE": 0.59}], "agreement": {"margin": 0.05, "all methods but RPBE": {"on_each_member's_sign": {"agree": 3, "disagree": 0}, "on_each_pair's_order": {"agree": 2, "disagree": 0, "too_close_to_tell": 1}}, "all methods": {"on_each_member's_sign": {"agree": 3, "disagree": 0}, "on_each_pair's_order": {"agree": 2, "disagree": 0, "too_close_to_tell": 1}}, "r²SCAN+rVV10 against rev-vdW-DF2": {"on_each_member's_sign": {"agree": 3, "disagree": 0}, "on_each_pair's_order": {"agree": 2, "disagree": 0, "too_close_to_tell": 1}, "mean_difference": 0.0433, "mean_absolute_difference_as_percent_of_the_mean_size": 12.1, "mean_absolute_difference_in_changes_between_members_as_percent_of_their_mean_size": 23.0}, "optB88-vdW against rev-vdW-DF2": {"on_each_member's_sign": {"agree": 3, "disagree": 0}, "on_each_pair's_order": {"agree": 2, "disagree": 0, "too_close_to_tell": 1}, "mean_difference": -0.01, "mean_absolute_difference_as_percent_of_the_mean_size": 5.2, "mean_absolute_difference_in_changes_between_members_as_percent_of_their_mean_size": 13.1}, "RPBE against rev-vdW-DF2": {"on_each_member's_sign": {"agree": 3, "disagree": 0}, "on_each_pair's_order": {"agree": 2, "disagree": 0, "too_close_to_tell": 1}, "mean_difference": 0.0833, "mean_absolute_difference_as_percent_of_the_mean_size": 17.9, "mean_absolute_difference_in_changes_between_members_as_percent_of_their_mean_size": 41.0}}}]}